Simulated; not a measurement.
{"formula": "TiCuB", "space_group": "Cmcm", "property": "plasma frequency and Fermi velocity", "method": {"name": "r²SCAN", "program": "The DFT code and BoltzTraP2 26.3.1", "known_error": "In our tests on 28 metals, its plasma frequencies missed the measured ones by 13% in the median and were mostly too high, most of all in the magnets Fe and FeSn, at 1.7 and 2.6 times the measured."}, "notes": ["BoltzTraP2 interpolated the bands from 513 irreducible k-points. The sums over the Fermi surface are at 300 K, without spin–orbit coupling. The plasma frequency is Drude's, unscreened. All electrons are taken to have one mean free path λ, which isn't calculated. Correlations that make electrons heavier are left out."], "values": {"plasma_frequency_eV": 3.78, "rms_fermi_velocity_1e5_m_per_s": 4.2, "resistivity_times_mean_free_path_1e-16_ohm_m2": 16.0, "lowest_plasma_frequency_eV": 1.93, "highest_plasma_frequency_eV": 4.6, "resistivity_times_mean_free_path_along_best_axis_1e-16_ohm_m2": 10.4, "resistivity_times_mean_free_path_along_worst_axis_1e-16_ohm_m2": 48.8}, "structure": {"cell": {"a": 3.252, "b": 13.243, "c": 3.007}, "sites": [["Ti", "4c", 0, 0.0922, 0.25], ["Cu", "4c", 0, 0.2952, 0.25], ["B", "4c", 0, 0.466, 0.25]], "relaxed_in": "r²SCAN", "starting_structure": "a calculated one from the Alexandria database"}, "ground_state": {"method": "r²SCAN", "program": "dft", "energy_above_hull_meV_per_atom": 0, "magnetic_order": "none"}, "notes_on_the_results": {"notes": ["The plasma frequency is 4.60 eV along a, 4.24 along c and 1.93 along b, with a root mean square of 3.78. On their own k-mesh, these sums have 0.33 states per eV and atom at the Fermi level.", "The resistivity times λ is 10.4 × 10⁻¹⁶ Ω m² along a, 14.2 along c and 48.8 along b, with a harmonic mean of 16.0."]}, "run_times": {"this_property": ["r²SCAN single point with band energies, 2 runs (6 atoms, 672 k-points): 13 s (bands at 202 k-points) and 15 s (bands at 320 k-points) on 4 vCPUs (AMD EPYC).", "r²SCAN single point with band energies (6 atoms, 672 k-points, bands at 513 k-points): 7 s on 16 vCPUs (AMD EPYC).", "BoltzTraP2, band interpolation and Boltzmann transport, 2 runs (6 atoms, 4 bands): 5 s (202 irreducible k-points) and 5 s (513 irreducible k-points) on 4 vCPUs (Intel Xeon).", "Together these used 4.4 vCPU-minutes."]}}